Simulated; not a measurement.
{"formula": "RuRhCuGe", "space_group": "F-43m", "property": "Mössbauer parameters", "of": {"nucleus": "99Ru"}, "method": {"name": "r²SCAN", "program": "dft", "known_error": "In our tests its isomer shifts missed 11 measured ones by 0.06 mm/s on average, of a range of 1.9."}, "notes": ["The parameters are for atoms at rest. Velocities are for the γ ray of 89.4 keV.", "The isomer shift is against Ru metal, from the density at the nucleus by a straight line that is fitted to the measured shifts of 11 sites. Four of those are complex ions, which we calculated in salts of our own choice."], "structure": {"cell": {"a": 5.93}, "sites": [["Ru", "4a", 0, 0, 0], ["Rh", "4b", 0.5, 0.5, 0.5], ["Cu", "4c", 0.25, 0.25, 0.25], ["Ge", "4d", 0.75, 0.75, 0.75]], "relaxed_in": "r²SCAN", "starting_structure": "a calculated one from the Alexandria database"}, "values": {"sites": {"Ru": {"isomer_shift_mm_per_s": -0.61, "quadrupole_coupling_mm_per_s": 0}}}, "ground_state": {"method": "r²SCAN", "program": "dft", "energy_above_hull_meV_per_atom": 91, "magnetic_order": "none"}, "notes_on_the_results": {"notes": ["By Löwdin's projections, Ru's d orbitals hold 7.58 electrons. These counts move charge from anions to cations, so they compare only between sites with like neighbours, and to about 0.03 electron."]}, "run_times": {"this_property": ["r²SCAN single point with electric field gradients, 2 runs (4 atoms): 21 s (20×20×20 k-mesh) and 39 s (27×27×27 k-mesh) on 4 vCPUs (AMD EPYC).", "r²SCAN single point (4 atoms, 16×16×16 k-mesh): 14 s on 4 vCPUs (AMD EPYC).", "Together these used 4.9 vCPU-minutes."]}}